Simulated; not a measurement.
{"material": "I4₁/amd YSi₂(001) on C2/c Cu₆Sn₅(001)", "family": "joints between two conductors", "design": {"substrate": "Cu6Sn5", "film": "YSi2", "fit": 1}, "method": "One abrupt interface between two stoichiometric slabs in vacuum, at 0 K, with the film strained to the substrate. Indices are on the axes of each space group's standard setting. Each crystal was relaxed beforehand in r²SCAN+rVV10 in VASP. The learned potential PET-MAD ranked its faces and endings, and with D3 chose the arrangement, and but for magnetic metals and some other magnets set the film's thinning and inner displacements and each slab's far face, which DFT holds as they are. r²SCAN+rVV10 in our DFT code (PAW, 480 eV, dipole correction) relaxed up to 6 Å on each side of the interface, and the same atoms of each slab alone, for up to three pairs of endings. The values are those of the pair with the highest work of separation less the cost of its two cuts, which is the potential's less what the bare slabs gain in DFT.", "check_against_measurements": {"summary": "The works were compared with published values for 30 pairs. The 6 pairs of solid elements, whose values rest on estimated surface energies, were 0.27 J/m² off (root mean square), but the 24 of a metal on a carbide, nitride or boride, mostly measured as liquid drops and then raised by 28% (the median by which the solid metals' calculated surface energies exceed their liquids' measured surface tensions), were 1.3 J/m² too high on average, and their differences hardly beat predicting none (1.15 against 1.26 J/m²). The work functions of 41 faces, nearly all of elements, were 0.31 eV off, and 0.11 eV too low on average. Works between other compounds, and the distance, are unchecked. About a fifth of the library was added after this comparison: most of its magnets, ordered alloys and semimetals, every crystal of over 24 atoms, and those with Pr, Nd or a noble gas.", "properties": {"work of separation": {"bar": "missed, with an error in a change of 1.18 J/m², against a bar of 0.45 and 1.44 for predicting no change", "least_change_taken_as_resolved": "1.45 J/m²"}, "contact potential": {"bar": "missed, with an error in a change of 0.41 eV, against a bar of 0.30 and 0.82 for predicting no change", "least_change_taken_as_resolved": "0.45 eV"}}}, "warnings": ["Nothing tests how far the two crystals would react in time, or whether this interface could be grown. Other faces, endings or oxygen contents can give very different values."], "caution": "Some of these results are doubtful; see the notes after them.", "substrate": {"formula": "Cu6Sn5", "space_group": "C2/c", "lattice_lengths_A": [10.944, 7.237, 9.824], "face": "(001)", "cells_in_the_ending": 1, "outer_planes_before_relaxing": "Cu, Sn at 0.3 Å, Cu at 0.9 Å, CuSn at 1.4 Å", "on_the_relaxed_bare_face": "each element's outermost atom lies at a depth of 0.0 Å for Sn and 0.1 Å for Cu", "bare_work_function_eV": 4.48}, "film": {"formula": "YSi2", "space_group": "I4_1/amd", "lattice_lengths_A": [3.953, 3.953, 14.593], "face": "(001)", "cells_in_the_ending": 1, "outer_planes_before_relaxing": "Si, Y at 1.2 Å, Si at 2.4 Å", "on_the_relaxed_bare_face": "each element's outermost atom lies at a depth of 0.0 Å for Si and 1.1 Å for Y", "note": "The lattice lengths are the unstrained crystal's, and the bare levels the strained film's.", "bare_work_function_eV": 4.57}, "fit": "8 cells of YSi₂(001) on 3 of Cu₆Sn₅(001), with [110] along [100], in 118.8 Å² and 195 atoms; the film is strained by −2.1% and −2.9% in the plane and +3.4% along its normal", "values": {"work_of_separation_J_per_m2": 1.99, "shortest_distance_across_A": 2.28, "contact_potential_eV": 0.09}, "standard_errors": {"work_of_separation_J_per_m2": 0.01, "contact_potential_eV": 0.03, "shortest_distance_across_A": 0.03}, "definitions": {"work_of_separation_J_per_m2": "The energy to part the interface into two relaxed slabs, with the film still strained.", "shortest_distance_across_A": "The shortest distance between an atom of the substrate and one of the film.", "contact_potential_eV": "The film's work function less the substrate's, on the bare faces that join.", "standard_errors": "Rough allowances for tied endings, a field in a slab, charge in r²SCAN's bands or a semimetal's gap on the k-mesh. They aren't statistical, and leave out the method's own error."}, "search": ["the learned potential PET-MAD, with D3's dispersion, relaxed 48 placings of 3 pairs of endings, and has a work of separation of 2.04 J/m² for this one", "Cu₆Sn₅ ends, before relaxing and in one cell of its face, in Cu, Sn at 0.3 Å, Cu at 0.9 Å, CuSn at 1.4 Å", "YSi₂ ends, before relaxing and in one cell of its face, in Si, Y at 1.2 Å, Si at 2.4 Å"], "other_endings": ["in the same DFT with Cu₆Sn₅ ending in Cu, CuSn at 0.9 Å, Sn at 1.3 Å, Cu at 2.1 Å, which ranks 0.06 J/m² behind: contact potential +0.15 eV and work of separation 1.96 J/m², with a bare work function of 4.41 eV for Cu₆Sn₅ and Si–Cu nearest across (its joined cell's furthest atom, of Cu, moved 1.16 Å)", "in the same DFT with Cu₆Sn₅ ending in CuSn, Sn at 0.6 Å, Cu at 1.3 Å, Sn at 1.7 Å, which ranks 0.44 J/m² behind: contact potential +0.03 eV and work of separation 1.55 J/m², with a bare work function of 4.54 eV for Cu₆Sn₅ and Si–Cu nearest across (its joined cell's furthest atom, of Cu, moved 1.27 Å; less sure, for a rearranged joined cell)", "another pair of endings ties with the first, in this ranking or in the potential's alone, so its values could have come first"], "bonding": "shortest distance across 2.28 Å (Si–Cu, the film's atom first); contacts within 1.17 times their covalent radii and 0.7 Å of both atoms' shortest: Si–Cu 13.5 per nm² at 2.28–2.68 Å, Si–Sn 7.6 per nm² at 2.60–2.92 Å, Y–Cu 3.4 per nm² at 2.98–3.16 Å, Y–Sn 1.7 per nm² at 3.10–3.29 Å", "structure": {"cell_A": [[9.128, 6.036, 0.0], [-10.552, 6.036, 0.0], [0.0, 0.0, 43.2]], "symbols": "Sn Cu Sn Cu Sn Cu Cu Sn Cu Sn Cu Sn Cu Sn Cu Sn Cu Cu Sn Cu Sn Cu Sn Cu Sn Cu Sn Cu Cu Sn Cu Sn Cu Sn Cu Sn Cu Sn Cu Cu Sn Cu Sn Cu Sn Cu Sn Cu Sn Cu Cu Sn Cu Sn Cu Sn Cu Sn Cu Sn Cu Cu Sn Cu Sn Cu Sn Cu Sn Cu Sn Cu Cu Sn Cu Sn Cu Sn Cu Sn Cu Sn Cu Cu Sn Cu Sn Cu Sn Cu Sn Cu Sn Cu Cu Sn Cu Sn Cu Si Y Si Si Y Si Si Y Si Si Y Si Si Y Si Si Y Si Si Y Si Si Y Si Si Y Si Si Y Si Si Y Si Si Y Si Si Y Si Si Y Si Si Y Si Si Y Si Si Y Si Si Y Si Si Y Si Si Y Si Si Y Si Si Y Si Si Y Si Si Y Si Si Y Si Si Y Si Si Y Si Si Y Si Si Y Si Si Y Si Si Y Si Si Y Si", "substrate_atoms": 99, "positions_from_the_learned_potential_A": [[-4.97, 3.8, 7.57], [-2.14, 7.28, 8.03], [0.81, 10.61, 7.94], [-4.1, 5.97, 8.83], [0.27, 7.56, 8.95], [-6.16, 4.87, 9.76], [-1.81, 6.08, 10.22], [3.24, 8.25, 10.18], [1.0, 9.59, 10.62], [-1.35, 10.73, 11.19], [-0.87, 8.1, 11.5], [-6.94, 5.51, 12.31], [-2.77, 6.85, 12.56], [1.42, 8.21, 12.85], [-4.65, 5.57, 13.62], [-1.61, 8.96, 13.94], [-6.55, 4.13, 14.53], [2.84, 7.62, 14.99], [-8.84, 5.45, 14.99], [0.61, 8.86, 15.44], [0.77, 6.21, 16.03], [-1.45, 7.68, 16.4], [2.76, 9.12, 17.11], [-3.42, 6.39, 17.25], [-0.39, 9.7, 17.75], [-5.27, 5.06, 18.42], [-1.18, 6.65, 18.9], [1.82, 9.94, 19.44], [-0.21, 11.35, 19.75], [1.72, 7.31, 20.06], [0.0, 9.27, 21.06], [-4.97, 3.12, 20.47], [-2.11, 7.61, 21.18], [-2.4, 9.84, 7.57], [1.85, 1.24, 8.03], [4.8, 4.57, 7.94], [-1.53, 12.0, 8.83], [-6.29, 7.56, 8.95], [6.96, 4.87, 9.76], [-8.37, 6.08, 10.22], [-3.32, 8.25, 10.18], [4.99, 3.56, 10.62], [2.64, 4.69, 11.19], [-7.43, 8.1, 11.5], [6.18, 5.51, 12.31], [1.22, 0.81, 12.56], [-5.14, 8.21, 12.85], [-2.08, 11.6, 13.62], [2.38, 2.92, 13.94], [-3.99, 10.16, 14.53], [-3.72, 7.62, 14.99], [4.28, 5.45, 14.99], [-5.95, 8.86, 15.44], [-5.82, 6.21, 16.01], [2.58, 1.73, 16.45], [-3.81, 9.11, 17.16], [-9.85, 6.42, 17.36], [3.55, 3.83, 17.9], [-2.68, 11.19, 18.3], [-7.31, 6.71, 18.85], [5.66, 4.12, 19.44], [3.58, 4.87, 20.83], [-4.24, 7.13, 19.67], [-5.98, 8.52, 20.95], [-2.58, 10.16, 20.64], [-8.37, 7.31, 21.12], [1.59, 3.8, 7.57], [4.42, 7.28, 8.03], [-1.76, 4.57, 7.94], [2.46, 5.97, 8.83], [-2.3, 1.53, 8.95], [0.4, 4.87, 9.76], [4.75, 6.08, 10.22], [0.67, 2.22, 10.18], [-1.57, 3.56, 10.62], [-3.92, 4.69, 11.19], [-3.43, 2.07, 11.5], [-0.38, 5.51, 12.31], [3.79, 6.85, 12.56], [-1.15, 2.18, 12.85], [1.91, 5.57, 13.62], [-4.18, 2.92, 13.94], [0.01, 4.13, 14.53], [0.27, 1.59, 14.99], [-2.28, 5.45, 14.99], [-1.96, 2.83, 15.44], [7.35, 6.23, 16.0], [5.08, 7.72, 16.31], [0.29, 3.11, 17.1], [3.13, 6.46, 17.34], [-3.05, 3.76, 17.75], [1.24, 5.24, 18.47], [5.5, 6.61, 18.6], [-0.97, 4.04, 19.24], [-2.77, 5.03, 20.89], [-0.33, 1.32, 19.73], [-2.49, 2.5, 20.4], [1.16, 3.77, 20.65], [5.54, 6.41, 21.13], [0.94, 3.43, 35.63], [3.22, 4.94, 34.5], [0.94, 3.43, 33.32], [1.34, 5.32, 32.02], [2.83, 3.06, 30.81], [1.34, 5.32, 29.67], [3.22, 4.94, 28.34], [0.95, 3.42, 27.16], [3.27, 4.97, 25.96], [2.84, 3.05, 24.75], [1.36, 5.27, 23.57], [-0.14, 7.35, 22.34], [1.73, 7.2, 35.63], [4.01, 8.71, 34.5], [1.72, 7.2, 33.32], [2.12, 9.09, 32.02], [3.62, 6.83, 30.81], [2.12, 9.09, 29.67], [4.01, 8.71, 28.34], [1.74, 7.2, 27.16], [4.0, 8.7, 25.94], [3.61, 6.84, 24.59], [2.14, 9.13, 23.37], [-8.55, 5.26, 22.13], [5.5, 6.44, 35.63], [-1.34, 1.92, 34.5], [5.5, 6.45, 33.32], [-3.23, 2.3, 32.02], [7.4, 6.07, 30.81], [-3.23, 2.3, 29.67], [-1.34, 1.92, 28.34], [5.51, 6.46, 27.18], [-1.35, 1.95, 25.92], [7.39, 6.08, 24.64], [-3.26, 2.33, 23.43], [-4.69, 4.91, 22.34], [-2.84, 4.18, 35.63], [-0.55, 5.69, 34.5], [-2.84, 4.19, 33.32], [-2.44, 6.07, 32.02], [-0.95, 3.81, 30.81], [-2.44, 6.08, 29.67], [-0.55, 5.7, 28.34], [-2.84, 4.18, 27.16], [-0.53, 5.65, 25.96], [-0.97, 3.81, 24.54], [-2.44, 6.11, 23.71], [-4.04, 8.24, 22.35], [-2.05, 7.95, 35.63], [0.23, 9.46, 34.5], [-2.05, 7.96, 33.32], [-1.65, 9.84, 32.02], [-0.16, 7.58, 30.81], [-1.66, 9.85, 29.67], [0.23, 9.47, 28.34], [-2.04, 7.96, 27.16], [0.26, 9.48, 25.95], [-0.09, 7.57, 24.69], [-1.68, 9.77, 23.59], [7.54, 6.22, 22.27], [-6.62, 4.93, 35.63], [-4.33, 6.45, 34.5], [-6.62, 4.94, 33.32], [-6.22, 6.83, 32.02], [-4.72, 4.57, 30.81], [-6.22, 6.83, 29.67], [-4.33, 6.45, 28.34], [-6.62, 4.93, 27.19], [-4.36, 6.43, 25.98], [-4.76, 4.55, 24.66], [-6.31, 6.81, 23.61], [2.92, 3.07, 22.42], [-5.83, 8.71, 35.63], [-3.55, 10.22, 34.5], [-5.83, 8.71, 33.32], [5.12, 4.56, 32.02], [-3.94, 8.34, 30.81], [5.11, 4.57, 29.67], [-3.55, 10.22, 28.34], [-5.84, 8.71, 27.2], [-3.56, 10.24, 25.97], [-4.01, 8.34, 24.71], [5.15, 4.59, 23.47], [3.54, 6.83, 22.22], [-1.27, 11.73, 35.63], [-8.11, 7.2, 34.5], [-1.27, 11.73, 33.32], [0.55, 1.54, 32.02], [-8.5, 5.32, 30.81], [0.55, 1.55, 29.67], [-8.11, 7.2, 28.34], [-1.28, 11.74, 27.15], [-8.13, 7.14, 25.96], [-8.55, 5.28, 24.55], [0.56, 1.57, 23.58], [-1.1, 3.9, 22.09]], "relaxed_positions_A": [[-4.97, 3.8, 7.57], [-2.14, 7.28, 8.03], [0.81, 10.61, 7.94], [-4.1, 5.97, 8.83], [0.27, 7.56, 8.95], [-6.16, 4.87, 9.76], [-1.81, 6.08, 10.22], [3.24, 8.25, 10.18], [1.0, 9.59, 10.62], [-1.35, 10.73, 11.19], [-0.87, 8.1, 11.5], [-6.94, 5.51, 12.31], [-2.77, 6.85, 12.56], [1.42, 8.21, 12.85], [-4.65, 5.57, 13.62], [-1.61, 8.96, 13.94], [-6.55, 4.13, 14.53], [2.84, 7.62, 14.99], [-8.84, 5.45, 14.99], [0.61, 8.86, 15.44], [0.79, 6.2, 16.03], [-1.45, 7.67, 16.39], [2.74, 9.11, 17.09], [-3.43, 6.42, 17.26], [-0.43, 9.69, 17.77], [-5.31, 5.04, 18.37], [-1.21, 6.6, 18.88], [1.79, 9.89, 19.41], [-0.2, 11.34, 19.77], [1.72, 7.27, 20.1], [0.02, 9.32, 21.13], [-5.0, 3.15, 20.52], [-2.05, 7.6, 21.19], [-2.4, 9.84, 7.57], [1.85, 1.24, 8.03], [4.8, 4.57, 7.94], [-1.53, 12.0, 8.83], [-6.29, 7.56, 8.95], [6.96, 4.87, 9.76], [-8.37, 6.08, 10.22], [-3.32, 8.25, 10.18], [4.99, 3.56, 10.62], [2.64, 4.69, 11.19], [-7.43, 8.1, 11.5], [6.18, 5.51, 12.31], [1.22, 0.81, 12.56], [-5.14, 8.21, 12.85], [-2.08, 11.6, 13.62], [2.38, 2.92, 13.94], [-3.99, 10.16, 14.53], [-3.72, 7.62, 14.99], [4.28, 5.45, 14.99], [-5.95, 8.86, 15.44], [-5.82, 6.21, 16.0], [2.57, 1.73, 16.44], [-3.8, 9.12, 17.18], [-9.84, 6.4, 17.38], [3.54, 3.82, 17.89], [-2.68, 11.2, 18.35], [-7.31, 6.72, 18.85], [5.63, 4.19, 19.45], [3.61, 4.87, 20.94], [-4.24, 6.96, 19.78], [-5.93, 8.53, 20.97], [-2.63, 10.16, 20.71], [-8.35, 7.34, 21.14], [1.59, 3.8, 7.57], [4.42, 7.28, 8.03], [-1.76, 4.57, 7.94], [2.46, 5.97, 8.83], [-2.3, 1.53, 8.95], [0.4, 4.87, 9.76], [4.75, 6.08, 10.22], [0.67, 2.22, 10.18], [-1.57, 3.56, 10.62], [-3.92, 4.69, 11.19], [-3.43, 2.07, 11.5], [-0.38, 5.51, 12.31], [3.79, 6.85, 12.56], [-1.15, 2.18, 12.85], [1.91, 5.57, 13.62], [-4.18, 2.92, 13.94], [0.01, 4.13, 14.53], [0.27, 1.59, 14.99], [-2.28, 5.45, 14.99], [-1.96, 2.83, 15.44], [7.36, 6.21, 16.02], [5.08, 7.72, 16.29], [0.29, 3.11, 17.08], [3.15, 6.44, 17.33], [-3.07, 3.76, 17.74], [1.21, 5.24, 18.45], [5.5, 6.67, 18.6], [-0.99, 3.99, 19.24], [-2.72, 4.98, 20.98], [-0.29, 1.34, 19.79], [-2.52, 2.48, 20.42], [1.15, 3.84, 20.69], [5.54, 6.38, 21.16], [0.95, 3.45, 35.75], [3.24, 4.96, 34.61], [0.95, 3.45, 33.44], [1.35, 5.34, 32.13], [2.85, 3.08, 30.93], [1.35, 5.34, 29.79], [3.24, 4.96, 28.46], [0.96, 3.45, 27.23], [3.28, 4.99, 26.01], [2.86, 3.09, 24.76], [1.39, 5.32, 23.62], [-0.1, 7.37, 22.34], [1.74, 7.22, 35.75], [4.02, 8.73, 34.61], [1.74, 7.22, 33.44], [2.14, 9.11, 32.13], [3.63, 6.85, 30.93], [2.14, 9.11, 29.79], [4.02, 8.73, 28.46], [1.76, 7.23, 27.22], [4.03, 8.72, 25.98], [3.65, 6.86, 24.63], [2.16, 9.15, 23.45], [-8.47, 5.28, 22.14], [5.52, 6.46, 35.75], [-1.33, 1.94, 34.61], [5.52, 6.47, 33.44], [-3.21, 2.32, 32.13], [7.41, 6.1, 30.93], [-3.21, 2.32, 29.79], [-1.33, 1.94, 28.46], [5.53, 6.48, 27.26], [-1.34, 1.96, 25.97], [7.41, 6.11, 24.63], [-3.25, 2.37, 23.49], [-4.68, 4.98, 22.33], [-2.82, 4.2, 35.75], [-0.54, 5.71, 34.61], [-2.83, 4.21, 33.44], [-2.43, 6.09, 32.13], [-0.93, 3.83, 30.93], [-2.43, 6.1, 29.79], [-0.54, 5.72, 28.46], [-2.82, 4.2, 27.24], [-0.51, 5.7, 26.03], [-0.94, 3.83, 24.62], [-2.42, 6.13, 23.78], [-3.99, 8.25, 22.35], [-2.04, 7.97, 35.75], [0.25, 9.49, 34.61], [-2.04, 7.98, 33.44], [-1.64, 9.86, 32.13], [-0.15, 7.6, 30.93], [-1.64, 9.87, 29.79], [0.24, 9.49, 28.46], [-2.03, 7.98, 27.26], [0.27, 9.52, 26.0], [-0.07, 7.61, 24.72], [-1.65, 9.8, 23.63], [7.58, 6.33, 22.21], [-6.6, 4.96, 35.75], [-4.32, 6.47, 34.61], [-6.6, 4.96, 33.44], [-6.2, 6.85, 32.13], [-4.71, 4.59, 30.93], [-6.21, 6.85, 29.79], [-4.32, 6.47, 28.46], [-6.61, 4.95, 27.26], [-4.34, 6.46, 26.06], [-4.74, 4.59, 24.68], [-6.27, 6.86, 23.66], [2.94, 3.09, 22.42], [-5.82, 8.73, 35.75], [-3.53, 10.24, 34.61], [-5.82, 8.73, 33.44], [5.13, 4.58, 32.13], [-3.93, 8.36, 30.93], [5.13, 4.59, 29.79], [-3.53, 10.24, 28.46], [-5.82, 8.73, 27.27], [-3.54, 10.28, 26.04], [-3.95, 8.37, 24.76], [5.17, 4.6, 23.54], [3.55, 6.86, 22.23], [-1.25, 11.75, 35.75], [-8.1, 7.22, 34.61], [-1.25, 11.75, 33.44], [0.57, 1.56, 32.13], [-8.49, 5.34, 30.93], [0.56, 1.57, 29.79], [-8.1, 7.22, 28.46], [-1.26, 11.76, 27.23], [-8.13, 7.19, 26.01], [-8.54, 5.33, 24.59], [0.57, 1.6, 23.61], [-1.07, 3.89, 22.17]], "largest_force_eV_per_A": 0.034}, "notes_on_the_results": {"warnings": ["The joined cell has rearranged, moving an atom of Cu in Cu₆Sn₅ by 1.4 Å, and another search could end elsewhere."]}, "run_times": ["structure search with the learned potential PET-MAD and D3 (195 atoms): 435 s on 16 vCPUs (AMD EPYC).", "r²SCAN+rVV10 relaxation of a slab in our DFT code, 7 runs (96 to 195 atoms): 154 to 1,175 s each on 16 vCPUs (Intel Xeon).", "r²SCAN+rVV10 single point of a slab in our DFT code, 3 runs (195 atoms): 478 to 904 s each on 60 vCPUs (AMD EPYC, Intel Xeon).", "r²SCAN+rVV10 single point of a slab in our DFT code, 4 runs (96 to 99 atoms): 175 to 536 s each on 16 vCPUs (Intel Xeon)."]}